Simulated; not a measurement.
{"formula": "Cs6CaS4", "space_group": "P6_3mc", "property": "effective masses", "method": {"name": "r²SCAN+rVV10 without spin–orbit coupling or phonons, as the bare bands' conductivity masses, averaged over each edge's carriers at 300 K", "program": "The DFT code and BoltzTraP2 26.3.1", "known_error": "In our tests against HSE06 with spin–orbit coupling, r²SCAN's mean masses were 8% off for the electrons of 12 semiconductors and 13% off for the holes of nine, which were mostly too light."}, "notes": ["A carrier's mass is the harmonic mean over directions.", "The distance to the next band is the least at one k-point, among the states within 0.1 eV of the edge.", "The remaining notes are on the crystal's structure and ground state.", "The gap in r²SCAN+rVV10 is typically 20 to 30% too narrow, by our tests."], "structure": {"cell": {"a": 10.946, "c": 8.298}, "sites": [["Cs", "6c", 0.1455, 0.8545, 0], ["Cs", "6c", 0.4698, 0.5302, 0.3106], ["Ca", "2b", "1/3", "2/3", 0.7], ["S", "2b", "1/3", "2/3", 0.0263], ["S", "6c", 0.1961, 0.8039, 0.6002]], "relaxed_in": "r²SCAN+rVV10", "starting_structure": "a calculated one from the Alexandria database"}, "values": {"electron_mass_mₑ": 0.58, "electron_masses_by_direction_mₑ": {"in the ab plane": 0.6, "along c": 0.53}, "electron_density_of_states_mass_mₑ": 0.54, "effective_density_of_conduction_states_at_300_K_per_cm3": 9.9e+18, "conduction_bottom_at": "Γ", "distance_to_the_next_conduction_band_eV": 0.7, "hole_mass_mₑ": 1.8, "hole_masses_by_direction_mₑ": {"in the ab plane": 1.7, "along c": 1.9}, "hole_density_of_states_mass_mₑ": 1.6, "effective_density_of_valence_states_at_300_K_per_cm3": 5.2e+19, "valence_top_at": "Γ", "distance_to_the_next_valence_band_eV": 0.13}, "ground_state": {"method": "r²SCAN+rVV10", "program": "dft", "energy_above_hull_meV_per_atom": 3, "magnetic_order": "none"}, "run_times": {"this_property": ["r²SCAN+rVV10 single point with band energies, 5 runs (22 atoms, 3×3×3 k-mesh): from 17 s (bands at 12 k-points) to 3.0 min (bands at 320 k-points) on 16 vCPUs (Intel Xeon), summing to 7.5 min.", "BoltzTraP2, band interpolation and Boltzmann transport (22 atoms, 11 bands, 91 irreducible k-points): 3 s on 4 vCPUs (AMD EPYC).", "Together these used 2.0 vCPU-hours."]}}